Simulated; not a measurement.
{"formula": "PbLa3VO8", "space_group": "Cmcm", "property": "electric field gradients and quadrupole couplings", "method": {"name": "r²SCAN", "program": "dft", "known_error": "In our tests on 74 crystals, 83 quadrupole couplings of various elements lay typically 10% from the measured ones, and within 25% four times in five, though small ones can be far off."}, "notes": ["The gradients are for atoms at rest. Vzz is the tensor's principal value of largest size. A coupling is the size of eQVzz/h, for the isotope's tabulated quadrupole moment Q (Stone, IAEA, INDC(NDS)-0833, 2021). A site's number counts its element's sites in the structure's order.", "Spin–orbit coupling is left out, which can move the gradients at and beside Pb. In our tests it moved some heavy elements' by next to nothing, and Bi's in Bi₂Se₃ by over half.", "We haven't compared a gradient at Pb with measurement, so the known error doesn't cover it.", "The remaining notes are on the crystal's structure and ground state.", "In our tests on thirteen oxides of pentavalent V, the gap in r²SCAN was from 13% narrower than the measured one to 30% wider, and more often wider."], "caution": "Some of these results are doubtful; see the notes after them.", "structure": {"cell": {"a": 5.879, "b": 17.956, "c": 7.913}, "sites": [["Pb", "4c", 0, 0.2103, 0.25], ["La", "4c", 0, 0.0067, 0.25], ["La", "8f", 0, 0.3954, 0.5115], ["V", "4c", 0, 0.8133, 0.25], ["O", "8e", 0.2577, 0, 0], ["O", "8f", 0, 0.2404, 0.5742], ["O", "8g", 0.234, 0.8727, 0.25], ["O", "8g", 0.2479, 0.118, 0.25]], "relaxed_in": "r²SCAN", "starting_structure": "a measured one from the Crystallography Open Database"}, "values": {"sites": {"Pb": {"Vzz_1e21_V_per_m2": -47.7, "asymmetry": 0.99}, "La1": {"Vzz_1e21_V_per_m2": 10.9, "asymmetry": 0.5, "isotope": "139La", "quadrupole_coupling_size_MHz": 54.5, "highest_NQR_line_MHz": 11.4}, "La2": {"Vzz_1e21_V_per_m2": 7.58, "asymmetry": 0.21, "isotope": "139La", "quadrupole_coupling_size_MHz": 37.8, "highest_NQR_line_MHz": 8.06}, "V": {"Vzz_1e21_V_per_m2": 2.35, "asymmetry": 0.33, "Vzz_axis": "along a", "isotope": "51V", "quadrupole_coupling_size_MHz": 2.95, "highest_NQR_line_MHz": 0.625}, "O1": {"Vzz_1e21_V_per_m2": 0.71, "asymmetry": 0.02, "isotope": "17O", "quadrupole_coupling_size_MHz": 0.44, "highest_NQR_line_MHz": 0.132}, "O2": {"Vzz_1e21_V_per_m2": 1.41, "asymmetry": 0.12, "isotope": "17O", "quadrupole_coupling_size_MHz": 0.87, "highest_NQR_line_MHz": 0.26}, "O3": {"Vzz_1e21_V_per_m2": 2.01, "asymmetry": 0.65, "isotope": "17O", "quadrupole_coupling_size_MHz": 1.24, "highest_NQR_line_MHz": 0.348}, "O4": {"Vzz_1e21_V_per_m2": 4.76, "asymmetry": 0.36, "isotope": "17O", "quadrupole_coupling_size_MHz": 2.94, "highest_NQR_line_MHz": 0.862}}}, "ground_state": {"method": "r²SCAN", "program": "dft", "energy_above_hull_meV_per_atom": 0, "magnetic_order": "none"}, "notes_on_the_results": {"notes": ["By Löwdin's projections, V's d orbitals hold 3.31 electrons, and dxy + dx²−y² − (dxz + dyz)/2 − dz² is +0.06, with z along the axis of Vzz. These counts move charge from anions to cations, so they compare only between sites with like neighbours, and to about 0.03 electron. A positive imbalance makes Vzz more positive, but uneven p orbitals, which aren't counted, often outweigh it.", "Where the asymmetry is near 1, Vzz's sign and axis say little."]}, "run_times": {"this_property": ["r²SCAN single point with electric field gradients (26 atoms, 120 k-points): 14 s on 16 vCPUs (AMD EPYC).", "r²SCAN single point (26 atoms, 120 k-points): 18 s on 16 vCPUs (AMD EPYC).", "Together these used 8.5 vCPU-minutes."]}}